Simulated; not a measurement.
{"formula": "Al(NH3)2Br3", "space_group": "C2/m", "property": "relaxed structure and formation energy", "method": {"name": "r²SCAN+rVV10", "program": "dft", "known_error": "On molecular and organic crystals with hydrogen in our tests, none with a Hubbard U, it put 14 formation energies 0.1 eV per atom below their measured enthalpies, and made volumes 5% too small, on average. Its competing phases and elements may have used any of our builds. Put on one zero, their energies agreed within 0.13 meV per atom in nine of ten, but about one magnetic run in fifty ended in another state."}, "notes": ["The hull is built from a list of measured and predicted phases of these elements, in the same method. Most of those were relaxed by a learned potential and then loosely by DFT, which in a few left the potential's cell as it was.", "The formation energy leaves out zero-point energy, which matters with so much hydrogen, and in our tests those of compounds rich in N–H bonds lay 0.06 to 0.19 eV per atom below their measured enthalpies.", "A label such as H1 counts that element's sites, in the structure's order.", "The formation energy is relative to fcc Al, N₂ molecules, H₂ molecules and solid Br₂.", "The gap in r²SCAN+rVV10 is typically 20 to 30% too narrow, by our tests."], "caution": "Some of these results are doubtful; see the notes after them.", "values": {"formation_energy_eV_per_atom": -0.803, "energy_above_hull_meV_per_atom": 15, "cohesive_energy_eV_per_atom": 3.45, "band_gap_eV": 4.11, "gap_is_direct": false, "least_direct_gap_eV": 4.57, "density_g_per_cm3": 3.01, "volume_Å3_per_atom": 13.81, "magnetic_order": "none", "dimensions_of_bonding": 1, "is_polar": false, "nearest_neighbours_Å": {"N–H": 1.02, "Al–N": 1.97, "Al–Br": 2.47}, "neighbours": {"Al": "2 N at 1.97 Å (180° apart) and 4 Br (2 at 2.47 and 2 at 2.59 Å) [AlN₂Br₄ octahedron]", "N": "3 H at 1.02 Å and 1 Al at 1.97 Å", "H1": "1 N at 1.02 Å, facing 2 Br at 3.07 Å (N–H···Br 117°, beyond van der Waals contact)", "H2": "1 N at 1.02 Å, facing 1 Br at 2.58 Å (N–H···Br 167°)", "Br1": "2 Al at 2.59 Å (180° apart)", "Br2": "1 Al at 2.47 Å"}, "lowest_mixture_of_other_formulas": [{"formula": "NH4Br", "space_group": "P-43m", "share_of_atoms": 0.5, "formation_energy_eV_per_atom": -0.6, "structure_is_from": "the Materials Project"}, {"formula": "Al(NH3)Br3", "space_group": "Pbca", "share_of_atoms": 0.444, "formation_energy_eV_per_atom": -0.952, "structure_is_by_analogy": true}, {"formula": "AlN", "space_group": "P6_3mc", "share_of_atoms": 0.056, "formation_energy_eV_per_atom": -1.678, "structure_is_from": "the Materials Project"}], "energy_above_that_mixture_meV_per_atom": 13}, "structure": {"cell": {"a": 11.295, "b": 5.18, "c": 7.501, "beta": 130.97}, "sites": [["Al", "2a", 0, 0, 0], ["N", "4i", 0.007, 0, 0.744], ["H", "4i", 0.1024, 0, 0.419], ["H", "8j", 0.065, 0.1588, 0.7535], ["Br", "2b", 0, 0.5, 0], ["Br", "4i", 0.2894, 0, 0.2907]], "relaxed_in": "r²SCAN+rVV10", "before_relaxation": {"source": "a calculated one, made by putting other elements into a structure from the Materials Project or the Crystallography Open Database and relaxing it with the learned potential PET-OMat", "space_group": "C2/m", "cell": {"a": 11.293, "b": 5.246, "c": 8.302, "beta": 131.23}, "sites": [["Al", "2a", 0, 0, 0], ["N", "4i", 0.0166, 0, 0.7737], ["H", "4i", 0.0924, 0, 0.3771], ["H", "8j", 0.0763, 0.1571, 0.7839], ["Br", "2b", 0, 0.5, 0], ["Br", "4i", 0.2908, 0, 0.2787]]}}, "notes_on_the_results": {"notes": ["DFT reaches this structure both by itself and after a learned potential has taken the relaxation's first steps. No distortion of lower symmetry was looked for, except any that an order of spins or orbitals brings, so the crystal may be unstable against one.", "Through its 2 N and 4 Br, Al shares corners with 2 Al (Al–Br–Al 180°).", "The strongest bonds, judged by their lengths, form chains, and the shortest contact between those is H–Br at 2.58 Å. Between atoms other than H it is N–N at 3.56 Å.", "The crystal lies 15 meV per atom above another structure of this formula, one built by analogy with a form of ScN₂H₆Br₃, in space group P-1. That structure has a formation energy of −0.818 eV per atom and 13.8 Å³ per atom, and is listed with 48 atoms in its primitive cell. On its own mesh of k-points, that structure's gap is 4.5 eV in r²SCAN+rVV10.", "No moments survive from a start with parallel spins.", "The band gap is indirect, from the zone-boundary point k = (0.5, 0.5, −0.5) to Γ. The least direct gap lies at Γ. Here k is in the reciprocal axes of the conventional cell."]}, "run_times": {"relaxation_and_ground_state": ["r²SCAN+rVV10 single point, 2 runs (12 atoms, 48 k-points, spin-polarised): 5 s each on 4 vCPUs (AMD EPYC).", "r²SCAN+rVV10 relaxation, 3 runs (12 atoms): from 6 s (45 k-points, 6 steps) to 8 s (48 k-points, 8 steps) on 16 vCPUs (AMD EPYC), summing to 21 s.", "r²SCAN+rVV10 relaxation (12 atoms, 36 k-points, 7 steps): 6 s on 4 vCPUs (AMD EPYC).", "r²SCAN+rVV10 single point with band energies (12 atoms, 60 k-points, bands at 116 k-points): 6 s on 16 vCPUs (AMD EPYC).", "r²SCAN+rVV10 single point with band energies, 2 runs (12 atoms, 60 k-points): 4 s (bands at 27 k-points) and 4 s (bands at 15 k-points) on 4 vCPUs (AMD EPYC).", "Together these used 8.8 vCPU-minutes."]}}